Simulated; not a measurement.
{"material": "amorphous SiO₂/largely crystalline HfO₂ with an oxide layer of 75% Li and 25% Al", "family": "dipole layers between amorphous silica and largely crystalline hafnia", "design": {"dopant": "Al", "codopant": "Li", "share": 75}, "added_cations_1e14_per_cm2": {"Al": 1.81, "Li": 5.44}, "method": "Learned potentials made this structure. NEP89 quenched the two films, and PET-MAD relaxed them, and then, with every mass set to 25 u, melted the middle of the stack at 5000 K, held it at 3200 K for 4.5 ps, cooled it to 1400 K in 9 ps and then to 100 K, and relaxed it. r²SCAN at 500 eV (PAW, Γ point, dipole correction) then relaxed it for up to 12 steps, towards 0.12 eV/Å. Atoms tagged 0 stayed where the potentials put them, and those tagged 2 moved as one body. The undoped stacks' and crystalline oxides' values were calculated beforehand in the DFT code, with the same PAW files. A threshold shift is the vacuum step of a blank, which is the same stack with a layer of HfO₂, less this stack's.", "check_against_measurements": "This method missed its check: for six elements, differences between mean shifts were 0.32 V off, where 0.25 was allowed and predicting no change gives 0.44. That supports a large change's direction, and not its size. The other quantities are unchecked. Measured with Al alone, in other stacks: +40 mV for each 10¹⁴/cm² (Suarez-Segovia et al., IEEE Electron Device Letters), and +0.12 V for 0.56 nm of its oxide (Zheng et al., IEEE Transactions on Electron Devices, 2022). No measured shift was compared for Li.", "limits": "There is no silicon channel, gate metal or fixed charge, and the layer was put at the interface by hand. The potentials have no explicit long-range electrostatics. PET-MAD's energies favour large dipoles more than r²SCAN's do, so it probably exaggerates differences between layers. The slab's free faces can set its gap. The melt's height is fixed by an assumed volume for each oxide, which the added thickness mostly repeats.", "note": "This is one small glass. Its step scatters from glass to glass by 0.6 to 1.2 V, depending on the layer, so only the mean of many is a prediction. A state's shares are as the DFT code divides it among the atoms, and another division would give other shares.", "zero_of_the_shifts": "The blank only adds HfO₂ to HfO₂, which should shift nothing, yet its vacuum step lies 0.26 ± 0.05 V from that of the stack with no layer, for an unknown cause. So the zero of these shifts is unsure by about that much, and those from the blank were mostly more negative than the measured ones.", "threshold_shift_of_all_cells_V": {"mean": -0.633, "standard_error": 0.081, "cells": 126, "mean_from_the_stack_with_no_layer": -0.372}, "r2SCAN": {"vacuum_step_hafnia_less_silica_eV": -0.298, "slab_gap_eV": 4.376, "highest_filled_state_shares": {"O": 0.95, "Si": 0.0, "Hf": 0.05, "Al": 0.0, "Li": 0.0}, "lowest_empty_state_shares": {"O": 0.66, "Si": 0.21, "Hf": 0.06, "Al": 0.02, "Li": 0.05}, "threshold_shift_V": -1.404, "largest_force_left_eV_per_angstrom": 0.249, "dopants": {"Al": {"effective_coordination_number": 3.98, "oxygen_bond_angstrom": 1.762, "share_of_its_oxygens_on_Si": 0.75, "share_of_its_oxygens_on_Hf": 0.38}, "Li": {"effective_coordination_number": 3.09, "oxygen_bond_angstrom": 1.952, "share_of_its_oxygens_on_Si": 0.56, "share_of_its_oxygens_on_Hf": 0.61}}, "Si_O_Si_bridges": 38, "oxygens_on_one_Si": 20, "O_O_bonds": 0}, "structure_from_the_learned_potentials": {"cell_angstrom": [10.5, 10.5, 28.0], "elements": "O O O O O Si Si Si Si O Si Si O O O O O O O O Si Si O O Si Si O O O O Si O O Si Si O O Si O O Si Si Si Si O Si O O O O O O Si Si O O O Si O O O O O Si O O O O O Si O O Hf O Hf Hf Hf Hf O O O O O O O O O O O Hf O O O O O O O O O O O O O O Hf Hf Hf O O O O O Hf Hf Hf O O O O O Hf Hf Hf Hf Hf Hf O Hf O Hf Hf O O O O O Hf Hf O O Hf O O O O Al Li O O O O Al O Li Li Li Li Li", "tags": "01101001111001001110010101100011110000111111101110000111000000000011100122111121112121122122212112121221121221212121121212212222112211112122211211111111111111", "positions_angstrom": [[1.5, 6.109, 8.834], [2.211, 6.191, 14.605], [10.323, 6.407, 15.647], [9.453, 1.032, 5.508], [7.708, 8.77, 11.344], [4.208, 8.184, 6.513], [9.647, 2.476, 6.302], [6.896, 7.443, 11.78], [1.462, 2.474, 11.581], [2.124, 3.555, 12.607], [7.969, 4.95, 9.767], [3.072, 6.487, 8.701], [7.533, 4.379, 8.204], [0.443, 1.489, 17.359], [8.498, 3.562, 5.889], [2.8, 2.696, 7.827], [2.267, 1.789, 10.178], [0.235, 9.37, 12.307], [5.264, 7.628, 11.901], [9.347, 2.106, 7.866], [7.524, 4.675, 6.617], [0.748, 7.906, 11.927], [7.769, 8.031, 7.946], [7.924, 3.567, 10.7], [6.704, 9.218, 7.976], [0.027, 6.628, 9.149], [7.219, 7.359, 13.398], [3.265, 4.152, 5.742], [8.193, 6.123, 6.233], [9.105, 8.671, 5.706], [5.185, 2.781, 13.796], [1.204, 1.119, 12.37], [9.181, 0.395, 9.997], [9.002, 2.884, 11.791], [9.963, 10.041, 6.019], [0.976, 9.902, 5.5], [5.645, 8.907, 6.791], [2.952, 1.328, 8.691], [6.358, 0.569, 10.714], [10.467, 2.949, 11.064], [6.411, 8.01, 14.704], [3.823, 7.959, 11.268], [0.882, 7.127, 14.594], [0.067, 6.622, 17.276], [0.182, 7.608, 10.434], [2.338, 2.895, 6.27], [4.981, 1.886, 12.508], [3.693, 6.824, 10.132], [7.237, 6.135, 10.725], [3.351, 7.867, 7.866], [0.69, 3.065, 6.138], [9.98, 10.101, 7.641], [4.397, 5.188, 6.38], [5.148, 10.274, 10.036], [5.808, 9.01, 9.296], [5.331, 6.935, 15.193], [5.934, 4.643, 6.177], [2.359, 10.478, 6.115], [3.961, 5.355, 7.949], [3.424, 9.337, 5.693], [2.252, 0.192, 7.747], [2.692, 1.472, 5.52], [4.458, 0.77, 8.955], [8.807, 7.499, 6.839], [10.143, 7.243, 7.703], [4.354, 6.725, 5.766], [3.945, 9.605, 10.936], [9.49, 5.457, 9.544], [8.968, 3.586, 13.227], [9.003, 0.622, 8.423], [7.481, 0.161, 7.993], [5.13, 8.534, 17.511], [3.93, 4.902, 22.072], [5.08, 3.152, 22.496], [6.515, 9.773, 17.019], [5.684, 2.942, 16.928], [0.25, 3.448, 17.126], [8.53, 1.295, 18.451], [10.33, 3.161, 22.5], [2.016, 3.697, 16.152], [9.25, 3.307, 18.495], [3.737, 6.374, 18.295], [2.638, 3.159, 22.447], [9.188, 6.436, 18.067], [5.401, 4.903, 20.683], [1.557, 3.163, 18.864], [5.631, 9.515, 14.706], [5.4, 8.404, 20.68], [10.327, 10.16, 22.495], [8.65, 2.047, 14.717], [7.885, 10.159, 22.446], [7.927, 8.408, 20.489], [5.401, 1.406, 20.678], [6.576, 2.63, 14.654], [2.635, 10.156, 22.443], [1.453, 10.215, 18.884], [2.706, 10.302, 13.853], [2.679, 1.411, 20.488], [4.378, 4.626, 16.527], [2.678, 8.41, 20.483], [5.31, 0.878, 16.729], [5.077, 10.155, 22.493], [5.075, 6.653, 22.495], [7.841, 1.492, 16.582], [2.885, 4.322, 14.396], [1.266, 10.161, 20.97], [5.385, 6.446, 17.12], [7.928, 4.907, 20.491], [10.326, 6.657, 22.496], [3.996, 2.739, 18.148], [7.883, 6.661, 22.446], [0.717, 8.036, 17.584], [6.519, 3.155, 20.971], [2.407, 1.38, 18.349], [1.269, 3.161, 20.972], [10.185, 0.619, 14.803], [6.941, 10.43, 18.841], [7.93, 1.41, 20.49], [2.575, 0.168, 16.634], [7.887, 3.158, 22.447], [2.973, 4.585, 18.029], [3.928, 8.404, 22.069], [9.178, 8.408, 22.074], [0.546, 9.91, 16.847], [6.515, 6.655, 20.971], [9.181, 4.907, 22.075], [2.634, 6.66, 22.439], [3.933, 1.405, 22.071], [6.569, 6.419, 18.839], [7.887, 4.907, 18.41], [6.516, 10.156, 20.97], [0.15, 8.41, 20.684], [6.831, 4.787, 16.754], [6.685, 3.066, 18.731], [0.895, 8.731, 14.962], [4.028, 2.271, 14.909], [9.182, 1.41, 22.075], [3.998, 0.221, 15.227], [0.151, 1.414, 20.684], [2.679, 4.905, 20.486], [1.264, 6.659, 20.967], [0.225, 6.895, 13.095], [4.71, 4.329, 13.646], [0.149, 4.909, 20.682], [8.435, 1.379, 12.288], [0.913, 10.347, 13.671], [3.824, 8.181, 18.918], [7.469, 8.321, 15.922], [2.394, 7.857, 12.024], [1.011, 5.402, 17.795], [9.297, 10.019, 17.835], [7.944, 10.487, 11.214], [9.464, 3.56, 15.652], [3.399, 0.639, 12.291], [6.166, 2.339, 11.202], [0.345, 0.142, 10.938], [9.093, 8.391, 18.935], [9.127, 5.089, 14.446]]}, "structure_after_r2SCAN": {"cell_angstrom": [10.5, 10.5, 28.0], "elements": "O O O O O Si Si Si Si O Si Si O O O O O O O O Si Si O O Si Si O O O O Si O O Si Si O O Si O O Si Si Si Si O Si O O O O O O Si Si O O O Si O O O O O Si O O O O O Si O O Hf O Hf Hf Hf Hf O O O O O O O O O O O Hf O O O O O O O O O O O O O O Hf Hf Hf O O O O O Hf Hf Hf O O O O O Hf Hf Hf Hf Hf Hf O Hf O Hf Hf O O O O O Hf Hf O O Hf O O O O Al Li O O O O Al O Li Li Li Li Li", "tags": "01101001111001001110010101100011110000111111101110000111000000000011100122111121112121122122212112121221121221212121121212212222112211112122211211111111111111", "positions_angstrom": [[1.5, 6.109, 8.834], [2.516, 5.658, 14.473], [10.635, 5.519, 15.504], [9.453, 1.032, 5.508], [7.672, 8.712, 11.347], [4.208, 8.184, 6.513], [9.647, 2.476, 6.302], [6.916, 7.31, 11.629], [1.469, 2.206, 11.525], [2.198, 3.078, 12.671], [8.011, 4.88, 9.733], [3.072, 6.487, 8.701], [7.533, 4.379, 8.204], [1.169, 0.393, 16.896], [8.498, 3.562, 5.889], [2.8, 2.696, 7.827], [2.3, 1.81, 10.116], [0.127, 9.001, 12.465], [5.299, 7.542, 11.864], [9.347, 2.106, 7.866], [7.524, 4.675, 6.617], [0.791, 7.629, 11.986], [7.769, 8.031, 7.946], [7.995, 3.552, 10.732], [6.704, 9.218, 7.976], [0.023, 6.593, 9.141], [7.348, 6.805, 13.117], [3.265, 4.152, 5.742], [8.193, 6.123, 6.233], [9.105, 8.671, 5.706], [5.179, 1.91, 13.737], [1.258, 0.69, 12.029], [9.196, 0.303, 9.978], [9.002, 2.79, 11.839], [9.963, 10.041, 6.019], [0.976, 9.902, 5.5], [5.645, 8.907, 6.791], [2.952, 1.328, 8.691], [6.41, 0.573, 10.558], [10.483, 2.808, 11.159], [6.589, 7.135, 14.533], [3.858, 7.866, 11.237], [1.094, 6.432, 14.512], [0.276, 5.521, 17.159], [0.189, 7.538, 10.454], [2.338, 2.895, 6.27], [4.894, 1.027, 12.463], [3.738, 6.726, 10.117], [7.209, 6.109, 10.496], [3.351, 7.867, 7.866], [0.69, 3.065, 6.138], [9.98, 10.101, 7.641], [4.397, 5.188, 6.38], [5.141, 10.252, 10.026], [5.802, 8.984, 9.281], [5.764, 5.863, 15.04], [5.934, 4.643, 6.177], [2.359, 10.478, 6.115], [3.961, 5.355, 7.949], [3.424, 9.337, 5.693], [2.252, 0.192, 7.747], [2.692, 1.472, 5.52], [4.458, 0.77, 8.955], [8.807, 7.499, 6.839], [10.143, 7.243, 7.703], [4.354, 6.725, 5.766], [3.928, 9.49, 10.854], [9.535, 5.381, 9.51], [8.96, 3.384, 13.326], [9.003, 0.622, 8.423], [7.481, 0.161, 7.993], [5.37, 7.394, 17.386], [4.193, 3.754, 21.906], [5.343, 2.003, 22.331], [6.597, 8.748, 16.857], [5.876, 1.881, 16.695], [0.534, 2.265, 16.923], [8.565, 0.303, 18.286], [10.593, 2.013, 22.335], [2.109, 2.927, 15.886], [9.577, 2.09, 18.38], [3.977, 5.297, 18.216], [2.901, 2.011, 22.281], [9.319, 5.343, 17.793], [5.664, 3.755, 20.517], [1.821, 2.011, 18.667], [5.601, 8.497, 14.604], [5.663, 7.256, 20.514], [10.59, 9.012, 22.33], [8.662, 1.667, 14.622], [8.148, 9.011, 22.28], [8.19, 7.26, 20.323], [5.664, 0.258, 20.512], [6.606, 1.77, 14.496], [2.899, 9.008, 22.277], [1.791, 9.145, 18.773], [2.58, 9.916, 13.854], [2.943, 0.263, 20.322], [4.44, 3.752, 16.244], [2.941, 7.262, 20.318], [5.422, -0.147, 16.614], [5.34, 9.007, 22.327], [5.338, 5.505, 22.329], [7.894, 0.707, 16.406], [3.14, 3.784, 14.406], [1.529, 9.013, 20.804], [5.611, 5.364, 17.0], [8.192, 3.759, 20.325], [10.589, 5.509, 22.331], [4.252, 1.815, 17.962], [8.147, 5.513, 22.28], [0.904, 6.893, 17.663], [6.782, 2.007, 20.805], [2.841, 0.283, 18.194], [1.532, 2.013, 20.806], [10.22, 0.512, 14.484], [7.119, 9.286, 18.662], [8.193, 0.262, 20.324], [3.046, -1.176, 16.641], [8.15, 2.01, 22.282], [3.145, 3.575, 17.888], [4.191, 7.256, 21.903], [9.442, 7.26, 21.908], [0.924, 8.782, 16.94], [6.778, 5.507, 20.806], [9.445, 3.759, 21.909], [2.897, 5.512, 22.273], [4.196, 0.257, 21.906], [6.833, 5.235, 18.667], [8.165, 3.727, 18.204], [6.78, 9.008, 20.805], [0.413, 7.262, 20.518], [6.944, 3.674, 16.628], [6.954, 1.917, 18.584], [1.039, 7.937, 15.075], [4.214, 1.397, 14.974], [9.445, 0.262, 21.909], [4.095, -0.699, 15.07], [0.415, 0.266, 20.518], [2.942, 3.757, 20.32], [1.527, 5.511, 20.802], [0.449, 6.398, 12.991], [4.86, 3.458, 13.432], [0.413, 3.761, 20.516], [8.413, 1.269, 12.243], [0.893, 10.22, 13.493], [4.024, 7.093, 18.759], [7.707, 7.548, 15.658], [2.436, 7.749, 11.997], [1.159, 4.282, 17.728], [9.604, 9.186, 17.7], [7.917, 10.426, 11.162], [9.474, 2.984, 15.866], [3.214, 0.205, 12.243], [5.89, 2.229, 11.247], [0.255, -0.422, 10.831], [9.25, 7.339, 18.711], [9.158, 4.561, 14.737]]}, "run_times": ["melt and quench of 2 cells with the learned potential PET-MAD, 64 runs (158 atoms): 1,994 to 8,509 s each on 4 vCPUs (AMD EPYC, Intel Xeon).", "r²SCAN relaxation, 126 runs (158 atoms): 89 to 1,089 s each on 16 vCPUs (AMD EPYC, Intel Xeon).", "HSE06 single point, 4 runs (158 atoms): 384 to 628 s each on 16 vCPUs (AMD EPYC, Intel Xeon)."]}